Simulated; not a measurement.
{"series": "A free film of tetragonal (P4₂/nmc) HfO2 with (112) faces, 8 layers of cations thick, at its crystal's own lattice, with n × (H2O taken up) on each face of the cell", "what_changes": "the number n", "about": "These values are gathered from the members' own records, and the series may have further members that aren't given here. A pair of members is compared in the methods that have both. The methods disagree on it if two put it in opposite orders, each by more than any stated margin, and it's otherwise too close to tell if one is within that margin. Signs are counted likewise. A percentage is null where the mean size is within the margin. Agreement between methods doesn't show that they're right.", "quantities": [{"quantity": "the mean surface energy of its two faces, against free H2O at 0 K, in J/m²", "methods_and_checks": ["Single points, in VASP unless another code is named, on r²SCAN+rVV10 structures that the learned potential PET-MAD searched, at 0 K with static nuclei. One-shot HSE06 is HSE06's energy and levels on r²SCAN+rVV10's orbitals, without self-consistency. r²SCAN+rVV10's adsorption energies of water, with no vibrations, against 10 heats measured on oxides' powders: 39% off on average (our mark is 25%), and 10 are too large in size; the changes between them are 59% off (mark 50%), and 26 of 33 go the right way. This missed our marks. r²SCAN+rVV10's adsorption energies of water and ammonia, with no vibrations, against 6 from thermal desorption off single faces of TiO2 and MgO: 24% off on average (our mark is 25%), and 5 are too large in size; the changes between them are 40% off (mark 50%), and 6 of 6 go the right way. This met our marks. r²SCAN+rVV10's surface energies with water, against 7 measured on powders: 62% off on average (our mark is 25%), and 0 are too large in size; the changes between them are 92% off (mark 50%), and 13 of 17 go the right way. This missed our marks. A search with twice the effort, from another seed, found a lower form, by over 0.02 J/m², in 3 of 34 films with an ending or moved ions that keep their phase. The largest gain was 0.09 J/m², or 8% of their mean surface energy. The records give the forms so found, but a film with no such start may have missed as much."], "members": [{"member": "n = 1", "note": "A film that we count as having left this phase is 0.07 J/m² lower in r²SCAN+rVV10. The bare film that its change counts from is only metastable, 0.30 J/m² over one that has left the phase, in r²SCAN+rVV10.", "r²SCAN+rVV10": 0.891, "r²SCAN": 0.657, "PBEsol": 0.611, "LDA": 0.751, "one-shot HSE06": 0.543}, {"member": "n = 2", "note": "A film that we count as having left this phase is 0.27 J/m² lower in r²SCAN+rVV10. Any faces with which it leaves its phase are passed over, so its faces needn't be those that it has at other thicknesses. The bare film that its change counts from is only metastable, 0.30 J/m² over one that has left the phase, in r²SCAN+rVV10.", "r²SCAN+rVV10": 0.205, "r²SCAN": 0.057, "PBEsol": 0.089, "LDA": 0.047, "one-shot HSE06": 0.057}, {"member": "n = 3", "note": "A film that we count as having left this phase is 0.47 J/m² lower in r²SCAN+rVV10. Any faces with which it leaves its phase are passed over, so its faces needn't be those that it has at other thicknesses. The bare film that its change counts from is only metastable, 0.30 J/m² over one that has left the phase, in r²SCAN+rVV10. Some of its molecules are on no cation, and its levels depend on how those are turned, so they aren't compared.", "r²SCAN+rVV10": -0.132, "r²SCAN": -0.237, "PBEsol": -0.229, "LDA": -0.404, "one-shot HSE06": -0.193}, {"member": "n = 4", "note": "A film that we count as having left this phase is 0.34 J/m² lower in r²SCAN+rVV10. Any faces with which it leaves its phase are passed over, so its faces needn't be those that it has at other thicknesses. The bare film that its change counts from is only metastable, 0.30 J/m² over one that has left the phase, in r²SCAN+rVV10.", "r²SCAN+rVV10": -0.634, "r²SCAN": -0.626, "PBEsol": -0.68, "LDA": -1.141, "one-shot HSE06": -0.408}, {"member": "n = 5", "note": "It has left its phase, as it was cut, and its middle fits the polar orthorhombic (Pca2₁) crystal. The bare film that its change counts from is only metastable, 0.30 J/m² over one that has left the phase, in r²SCAN+rVV10. Some of its molecules are on no cation, and its levels depend on how those are turned, so they aren't compared."}], "agreement": {"margin": 0.02, "all methods": {"on_each_member's_sign": {"agree": 4, "disagree": 0}, "on_each_pair's_order": {"agree": 6, "disagree": 0}}, "r²SCAN against r²SCAN+rVV10": {"on_each_member's_sign": {"agree": 4, "disagree": 0}, "on_each_pair's_order": {"agree": 6, "disagree": 0}, "mean_difference": -0.12, "mean_absolute_difference_as_percent_of_the_mean_size": 26.6, "mean_absolute_difference_in_changes_between_members_as_percent_of_their_mean_size": 15.7}, "PBEsol against r²SCAN+rVV10": {"on_each_member's_sign": {"agree": 4, "disagree": 0}, "on_each_pair's_order": {"agree": 6, "disagree": 0}, "mean_difference": -0.135, "mean_absolute_difference_as_percent_of_the_mean_size": 28.9, "mean_absolute_difference_in_changes_between_members_as_percent_of_their_mean_size": 14.7}, "LDA against r²SCAN+rVV10": {"on_each_member's_sign": {"agree": 4, "disagree": 0}, "on_each_pair's_order": {"agree": 6, "disagree": 0}, "mean_difference": -0.269, "mean_absolute_difference_as_percent_of_the_mean_size": 57.8, "mean_absolute_difference_in_changes_between_members_as_percent_of_their_mean_size": 24.7}, "one-shot HSE06 against r²SCAN+rVV10": {"on_each_member's_sign": {"agree": 4, "disagree": 0}, "on_each_pair's_order": {"agree": 6, "disagree": 0}, "mean_difference": -0.0827, "mean_absolute_difference_as_percent_of_the_mean_size": 42.1, "mean_absolute_difference_in_changes_between_members_as_percent_of_their_mean_size": 36.8}}}, {"quantity": "the film's energy over the compound's usual crystal, against free H2O at 0 K, in meV per cation", "methods_and_checks": ["Single points, in VASP unless another code is named, on r²SCAN+rVV10 structures that the learned potential PET-MAD searched, at 0 K with static nuclei. One-shot HSE06 is HSE06's energy and levels on r²SCAN+rVV10's orbitals, without self-consistency. r²SCAN+rVV10's adsorption energies of water, with no vibrations, against 10 heats measured on oxides' powders: 39% off on average (our mark is 25%), and 10 are too large in size; the changes between them are 59% off (mark 50%), and 26 of 33 go the right way. This missed our marks. r²SCAN+rVV10's adsorption energies of water and ammonia, with no vibrations, against 6 from thermal desorption off single faces of TiO2 and MgO: 24% off on average (our mark is 25%), and 5 are too large in size; the changes between them are 40% off (mark 50%), and 6 of 6 go the right way. This met our marks. r²SCAN+rVV10's surface energies with water, against 7 measured on powders: 62% off on average (our mark is 25%), and 0 are too large in size; the changes between them are 92% off (mark 50%), and 13 of 17 go the right way. This missed our marks. A search with twice the effort, from another seed, found a lower form, by over 0.02 J/m², in 3 of 34 films with an ending or moved ions that keep their phase. The largest gain was 0.09 J/m², or 8% of their mean surface energy. The records give the forms so found, but a film with no such start may have missed as much."], "members": [{"member": "n = 1", "note": "A film that we count as having left this phase is 0.07 J/m² lower in r²SCAN+rVV10. The bare film that its change counts from is only metastable, 0.30 J/m² over one that has left the phase, in r²SCAN+rVV10.", "r²SCAN+rVV10": 380.5, "r²SCAN": 333.9, "PBEsol": 308.3, "LDA": 327.7, "one-shot HSE06": 309.4}, {"member": "n = 2", "note": "A film that we count as having left this phase is 0.27 J/m² lower in r²SCAN+rVV10. Any faces with which it leaves its phase are passed over, so its faces needn't be those that it has at other thicknesses. The bare film that its change counts from is only metastable, 0.30 J/m² over one that has left the phase, in r²SCAN+rVV10.", "r²SCAN+rVV10": 185.9, "r²SCAN": 163.7, "PBEsol": 160.1, "LDA": 127.8, "one-shot HSE06": 171.6}, {"member": "n = 3", "note": "A film that we count as having left this phase is 0.47 J/m² lower in r²SCAN+rVV10. Any faces with which it leaves its phase are passed over, so its faces needn't be those that it has at other thicknesses. The bare film that its change counts from is only metastable, 0.30 J/m² over one that has left the phase, in r²SCAN+rVV10. Some of its molecules are on no cation, and its levels depend on how those are turned, so they aren't compared.", "r²SCAN+rVV10": 90.2, "r²SCAN": 80.3, "PBEsol": 69.9, "LDA": -0.1, "one-shot HSE06": 100.7}, {"member": "n = 4", "note": "A film that we count as having left this phase is 0.34 J/m² lower in r²SCAN+rVV10. Any faces with which it leaves its phase are passed over, so its faces needn't be those that it has at other thicknesses. The bare film that its change counts from is only metastable, 0.30 J/m² over one that has left the phase, in r²SCAN+rVV10.", "r²SCAN+rVV10": -52.0, "r²SCAN": -30.1, "PBEsol": -58.1, "LDA": -209.1, "one-shot HSE06": 39.7}, {"member": "n = 5", "note": "It has left its phase, as it was cut, and its middle fits the polar orthorhombic (Pca2₁) crystal. The bare film that its change counts from is only metastable, 0.30 J/m² over one that has left the phase, in r²SCAN+rVV10. Some of its molecules are on no cation, and its levels depend on how those are turned, so they aren't compared.", "r²SCAN+rVV10": -224.0, "r²SCAN": -192.8, "PBEsol": -228.0, "LDA": -414.6, "one-shot HSE06": -120.2}], "agreement": {"margin": 3.0, "all methods": {"on_each_member's_sign": {"agree": 3, "disagree": 1, "too_close_to_tell": 1}, "on_each_pair's_order": {"agree": 10, "disagree": 0}}, "r²SCAN against r²SCAN+rVV10": {"on_each_member's_sign": {"agree": 5, "disagree": 0}, "on_each_pair's_order": {"agree": 10, "disagree": 0}, "mean_difference": -5.12, "mean_absolute_difference_as_percent_of_the_mean_size": 14.1, "mean_absolute_difference_in_changes_between_members_as_percent_of_their_mean_size": 13.8}, "PBEsol against r²SCAN+rVV10": {"on_each_member's_sign": {"agree": 5, "disagree": 0}, "on_each_pair's_order": {"agree": 10, "disagree": 0}, "mean_difference": -25.7, "mean_absolute_difference_as_percent_of_the_mean_size": 13.8, "mean_absolute_difference_in_changes_between_members_as_percent_of_their_mean_size": 10.8}, "LDA against r²SCAN+rVV10": {"on_each_member's_sign": {"agree": 4, "disagree": 0, "too_close_to_tell": 1}, "on_each_pair's_order": {"agree": 10, "disagree": 0}, "mean_difference": -110.0, "mean_absolute_difference_as_percent_of_the_mean_size": 58.9, "mean_absolute_difference_in_changes_between_members_as_percent_of_their_mean_size": 25.9}, "one-shot HSE06 against r²SCAN+rVV10": {"on_each_member's_sign": {"agree": 4, "disagree": 1}, "on_each_pair's_order": {"agree": 10, "disagree": 0}, "mean_difference": 24.1, "mean_absolute_difference_as_percent_of_the_mean_size": 31.2, "mean_absolute_difference_in_changes_between_members_as_percent_of_their_mean_size": 31.5}}}, {"quantity": "the film's gap, in eV", "methods_and_checks": ["Single points, in VASP unless another code is named, on r²SCAN+rVV10 structures that the learned potential PET-MAD searched, at 0 K with static nuclei. One-shot HSE06 is HSE06's energy and levels on r²SCAN+rVV10's orbitals, without self-consistency. The crystals' ionisation energies in HSE06, one-shot or self-consistent, against 9 from photoemission on oxides and GaN: 7% off on average (our mark is 10%), and 3 are too large in size; the changes between them are 71% off (mark 50%), and 24 of 27 go the right way. This missed our marks. A search with twice the effort, from another seed, found a lower form, by over 0.02 J/m², in 3 of 34 films with an ending or moved ions that keep their phase. The largest gain was 0.09 J/m², or 8% of their mean surface energy. The records give the forms so found, but a film with no such start may have missed as much. With hydrogen on the faces, the levels depend on which of several nearly tied arrangements is lowest. In 33 of our first 94 watered films with several forms, those within 0.1 eV of each other differed by over 0.5 eV in the vacuum's step, and by up to 1.9 eV, or 30% of an ionisation energy. One-shot gaps are wider than self-consistent ones by 10% in TiO2, 32% in CeO2, and within 5% of them in our other compounds that had both."], "members": [{"member": "n = 1", "note": "A film that we count as having left this phase is 0.07 J/m² lower in r²SCAN+rVV10. The bare film that its change counts from is only metastable, 0.30 J/m² over one that has left the phase, in r²SCAN+rVV10.", "r²SCAN+rVV10": 4.81, "one-shot HSE06": 6.09}, {"member": "n = 2", "note": "A film that we count as having left this phase is 0.27 J/m² lower in r²SCAN+rVV10. Any faces with which it leaves its phase are passed over, so its faces needn't be those that it has at other thicknesses. The bare film that its change counts from is only metastable, 0.30 J/m² over one that has left the phase, in r²SCAN+rVV10.", "r²SCAN+rVV10": 5.35, "one-shot HSE06": 6.58}, {"member": "n = 3", "note": "A film that we count as having left this phase is 0.47 J/m² lower in r²SCAN+rVV10. Any faces with which it leaves its phase are passed over, so its faces needn't be those that it has at other thicknesses. The bare film that its change counts from is only metastable, 0.30 J/m² over one that has left the phase, in r²SCAN+rVV10. Some of its molecules are on no cation, and its levels depend on how those are turned, so they aren't compared."}, {"member": "n = 4", "note": "A film that we count as having left this phase is 0.34 J/m² lower in r²SCAN+rVV10. Any faces with which it leaves its phase are passed over, so its faces needn't be those that it has at other thicknesses. The bare film that its change counts from is only metastable, 0.30 J/m² over one that has left the phase, in r²SCAN+rVV10.", "r²SCAN+rVV10": 5.26, "one-shot HSE06": 6.19}, {"member": "n = 5", "note": "It has left its phase, as it was cut, and its middle fits the polar orthorhombic (Pca2₁) crystal. The bare film that its change counts from is only metastable, 0.30 J/m² over one that has left the phase, in r²SCAN+rVV10. Some of its molecules are on no cation, and its levels depend on how those are turned, so they aren't compared."}], "agreement": {"margin": 0.05, "one-shot HSE06 against r²SCAN+rVV10": {"on_each_member's_sign": {"agree": 3, "disagree": 0}, "on_each_pair's_order": {"agree": 3, "disagree": 0}, "mean_difference": 1.15, "mean_absolute_difference_as_percent_of_the_mean_size": 22.3, "mean_absolute_difference_in_changes_between_members_as_percent_of_their_mean_size": 64.8}}}, {"quantity": "the crystal's ionisation energy through the film's faces, as their mean, in eV", "methods_and_checks": ["Single points, in VASP unless another code is named, on r²SCAN+rVV10 structures that the learned potential PET-MAD searched, at 0 K with static nuclei. One-shot HSE06 is HSE06's energy and levels on r²SCAN+rVV10's orbitals, without self-consistency. The crystals' ionisation energies in HSE06, one-shot or self-consistent, against 9 from photoemission on oxides and GaN: 7% off on average (our mark is 10%), and 3 are too large in size; the changes between them are 71% off (mark 50%), and 24 of 27 go the right way. This missed our marks. A search with twice the effort, from another seed, found a lower form, by over 0.02 J/m², in 3 of 34 films with an ending or moved ions that keep their phase. The largest gain was 0.09 J/m², or 8% of their mean surface energy. The records give the forms so found, but a film with no such start may have missed as much. With hydrogen on the faces, the levels depend on which of several nearly tied arrangements is lowest. In 33 of our first 94 watered films with several forms, those within 0.1 eV of each other differed by over 0.5 eV in the vacuum's step, and by up to 1.9 eV, or 30% of an ionisation energy. One-shot gaps are wider than self-consistent ones by 10% in TiO2, 32% in CeO2, and within 5% of them in our other compounds that had both."], "members": [{"member": "n = 1", "note": "A film that we count as having left this phase is 0.07 J/m² lower in r²SCAN+rVV10. The bare film that its change counts from is only metastable, 0.30 J/m² over one that has left the phase, in r²SCAN+rVV10.", "r²SCAN+rVV10": 7.83, "one-shot HSE06": 8.54}, {"member": "n = 2", "note": "A film that we count as having left this phase is 0.27 J/m² lower in r²SCAN+rVV10. Any faces with which it leaves its phase are passed over, so its faces needn't be those that it has at other thicknesses. The bare film that its change counts from is only metastable, 0.30 J/m² over one that has left the phase, in r²SCAN+rVV10.", "r²SCAN+rVV10": 6.95, "one-shot HSE06": 7.66}, {"member": "n = 3", "note": "A film that we count as having left this phase is 0.47 J/m² lower in r²SCAN+rVV10. Any faces with which it leaves its phase are passed over, so its faces needn't be those that it has at other thicknesses. The bare film that its change counts from is only metastable, 0.30 J/m² over one that has left the phase, in r²SCAN+rVV10. Some of its molecules are on no cation, and its levels depend on how those are turned, so they aren't compared."}, {"member": "n = 4", "note": "A film that we count as having left this phase is 0.34 J/m² lower in r²SCAN+rVV10. Any faces with which it leaves its phase are passed over, so its faces needn't be those that it has at other thicknesses. The bare film that its change counts from is only metastable, 0.30 J/m² over one that has left the phase, in r²SCAN+rVV10.", "r²SCAN+rVV10": 6.26, "one-shot HSE06": 6.97}, {"member": "n = 5", "note": "It has left its phase, as it was cut, and its middle fits the polar orthorhombic (Pca2₁) crystal. The bare film that its change counts from is only metastable, 0.30 J/m² over one that has left the phase, in r²SCAN+rVV10. Some of its molecules are on no cation, and its levels depend on how those are turned, so they aren't compared."}], "agreement": {"margin": 0.05, "one-shot HSE06 against r²SCAN+rVV10": {"on_each_member's_sign": {"agree": 3, "disagree": 0}, "on_each_pair's_order": {"agree": 3, "disagree": 0}, "mean_difference": 0.71, "mean_absolute_difference_as_percent_of_the_mean_size": 10.1, "mean_absolute_difference_in_changes_between_members_as_percent_of_their_mean_size": 0.0}}}, {"quantity": "the energy of the change from the bare film, against free H2O at 0 K, in eV for each (H2O taken up)", "methods_and_checks": ["Single points, in VASP unless another code is named, on r²SCAN+rVV10 structures that the learned potential PET-MAD searched, at 0 K with static nuclei. One-shot HSE06 is HSE06's energy and levels on r²SCAN+rVV10's orbitals, without self-consistency. r²SCAN+rVV10's adsorption energies of water, with no vibrations, against 10 heats measured on oxides' powders: 39% off on average (our mark is 25%), and 10 are too large in size; the changes between them are 59% off (mark 50%), and 26 of 33 go the right way. This missed our marks. r²SCAN+rVV10's adsorption energies of water and ammonia, with no vibrations, against 6 from thermal desorption off single faces of TiO2 and MgO: 24% off on average (our mark is 25%), and 5 are too large in size; the changes between them are 40% off (mark 50%), and 6 of 6 go the right way. This met our marks. r²SCAN+rVV10's surface energies with water, against 7 measured on powders: 62% off on average (our mark is 25%), and 0 are too large in size; the changes between them are 92% off (mark 50%), and 13 of 17 go the right way. This missed our marks. A search with twice the effort, from another seed, found a lower form, by over 0.02 J/m², in 3 of 34 films with an ending or moved ions that keep their phase. The largest gain was 0.09 J/m², or 8% of their mean surface energy. The records give the forms so found, but a film with no such start may have missed as much."], "members": [{"member": "n = 1", "note": "A film that we count as having left this phase is 0.07 J/m² lower in r²SCAN+rVV10. The bare film that its change counts from is only metastable, 0.30 J/m² over one that has left the phase, in r²SCAN+rVV10.", "r²SCAN+rVV10": -2.716, "r²SCAN": -2.672, "PBEsol": -2.479, "LDA": -2.636, "one-shot HSE06": -2.611}, {"member": "n = 2", "note": "A film that we count as having left this phase is 0.27 J/m² lower in r²SCAN+rVV10. Any faces with which it leaves its phase are passed over, so its faces needn't be those that it has at other thicknesses. The bare film that its change counts from is only metastable, 0.30 J/m² over one that has left the phase, in r²SCAN+rVV10.", "r²SCAN+rVV10": -2.136, "r²SCAN": -2.016, "PBEsol": -1.832, "LDA": -2.118, "one-shot HSE06": -1.857}, {"member": "n = 3", "note": "A film that we count as having left this phase is 0.47 J/m² lower in r²SCAN+rVV10. Any faces with which it leaves its phase are passed over, so its faces needn't be those that it has at other thicknesses. The bare film that its change counts from is only metastable, 0.30 J/m² over one that has left the phase, in r²SCAN+rVV10. Some of its molecules are on no cation, and its levels depend on how those are turned, so they aren't compared.", "r²SCAN+rVV10": -1.679, "r²SCAN": -1.567, "PBEsol": -1.462, "LDA": -1.753, "one-shot HSE06": -1.427}, {"member": "n = 4", "note": "A film that we count as having left this phase is 0.34 J/m² lower in r²SCAN+rVV10. Any faces with which it leaves its phase are passed over, so its faces needn't be those that it has at other thicknesses. The bare film that its change counts from is only metastable, 0.30 J/m² over one that has left the phase, in r²SCAN+rVV10.", "r²SCAN+rVV10": -1.544, "r²SCAN": -1.396, "PBEsol": -1.353, "LDA": -1.732, "one-shot HSE06": -1.192}, {"member": "n = 5", "note": "It has left its phase, as it was cut, and its middle fits the polar orthorhombic (Pca2₁) crystal. The bare film that its change counts from is only metastable, 0.30 J/m² over one that has left the phase, in r²SCAN+rVV10. Some of its molecules are on no cation, and its levels depend on how those are turned, so they aren't compared.", "r²SCAN+rVV10": -1.51, "r²SCAN": -1.377, "PBEsol": -1.354, "LDA": -1.715, "one-shot HSE06": -1.21}], "agreement": {"margin": 0.03, "all methods": {"on_each_member's_sign": {"agree": 5, "disagree": 0}, "on_each_pair's_order": {"agree": 8, "disagree": 0, "too_close_to_tell": 2}}, "r²SCAN against r²SCAN+rVV10": {"on_each_member's_sign": {"agree": 5, "disagree": 0}, "on_each_pair's_order": {"agree": 9, "disagree": 0, "too_close_to_tell": 1}, "mean_difference": 0.111, "mean_absolute_difference_as_percent_of_the_mean_size": 5.8, "mean_absolute_difference_in_changes_between_members_as_percent_of_their_mean_size": 7.6}, "PBEsol against r²SCAN+rVV10": {"on_each_member's_sign": {"agree": 5, "disagree": 0}, "on_each_pair's_order": {"agree": 9, "disagree": 0, "too_close_to_tell": 1}, "mean_difference": 0.221, "mean_absolute_difference_as_percent_of_the_mean_size": 11.5, "mean_absolute_difference_in_changes_between_members_as_percent_of_their_mean_size": 11.4}, "LDA against r²SCAN+rVV10": {"on_each_member's_sign": {"agree": 5, "disagree": 0}, "on_each_pair's_order": {"agree": 8, "disagree": 0, "too_close_to_tell": 2}, "mean_difference": -0.0738, "mean_absolute_difference_as_percent_of_the_mean_size": 5.9, "mean_absolute_difference_in_changes_between_members_as_percent_of_their_mean_size": 25.8}, "one-shot HSE06 against r²SCAN+rVV10": {"on_each_member's_sign": {"agree": 5, "disagree": 0}, "on_each_pair's_order": {"agree": 9, "disagree": 0, "too_close_to_tell": 1}, "mean_difference": 0.258, "mean_absolute_difference_as_percent_of_the_mean_size": 13.4, "mean_absolute_difference_in_changes_between_members_as_percent_of_their_mean_size": 18.0}}}, {"quantity": "the mean surface stress, in N/m", "methods_and_checks": ["Single points, in VASP unless another code is named, on r²SCAN+rVV10 structures that the learned potential PET-MAD searched, at 0 K with static nuclei. One-shot HSE06 is HSE06's energy and levels on r²SCAN+rVV10's orbitals, without self-consistency. It hasn't been checked against measurements. A search with twice the effort, from another seed, found a lower form, by over 0.02 J/m², in 3 of 34 films with an ending or moved ions that keep their phase. The largest gain was 0.09 J/m², or 8% of their mean surface energy. The records give the forms so found, but a film with no such start may have missed as much."], "members": [{"member": "n = 1", "note": "A film that we count as having left this phase is 0.07 J/m² lower in r²SCAN+rVV10. The bare film that its change counts from is only metastable, 0.30 J/m² over one that has left the phase, in r²SCAN+rVV10.", "r²SCAN+rVV10": 0.56}, {"member": "n = 2", "note": "A film that we count as having left this phase is 0.27 J/m² lower in r²SCAN+rVV10. Any faces with which it leaves its phase are passed over, so its faces needn't be those that it has at other thicknesses. The bare film that its change counts from is only metastable, 0.30 J/m² over one that has left the phase, in r²SCAN+rVV10.", "r²SCAN+rVV10": 0.24}, {"member": "n = 3", "note": "A film that we count as having left this phase is 0.47 J/m² lower in r²SCAN+rVV10. Any faces with which it leaves its phase are passed over, so its faces needn't be those that it has at other thicknesses. The bare film that its change counts from is only metastable, 0.30 J/m² over one that has left the phase, in r²SCAN+rVV10. Some of its molecules are on no cation, and its levels depend on how those are turned, so they aren't compared.", "r²SCAN+rVV10": -0.38}, {"member": "n = 4", "note": "A film that we count as having left this phase is 0.34 J/m² lower in r²SCAN+rVV10. Any faces with which it leaves its phase are passed over, so its faces needn't be those that it has at other thicknesses. The bare film that its change counts from is only metastable, 0.30 J/m² over one that has left the phase, in r²SCAN+rVV10.", "r²SCAN+rVV10": 0.96}, {"member": "n = 5", "note": "It has left its phase, as it was cut, and its middle fits the polar orthorhombic (Pca2₁) crystal. The bare film that its change counts from is only metastable, 0.30 J/m² over one that has left the phase, in r²SCAN+rVV10. Some of its molecules are on no cation, and its levels depend on how those are turned, so they aren't compared."}]}]}